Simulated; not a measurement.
{"formula": "ScNbFe2", "space_group": "Fm-3m", "property": "relaxed structure and formation energy", "method": {"name": "r²SCAN", "program": "dft", "known_error": "On magnetic metals in our tests, it missed measured formation enthalpies by 0.08 eV per atom and volumes by 2% on average. Its competing phases and elements may have used any of our builds. Put on one zero, their energies agreed within 0.13 meV per atom in nine of ten, but about one magnetic run in fifty ended in another state."}, "notes": ["A learned potential took the relaxation's first steps, and DFT finished it. No distortion of lower symmetry was looked for, except any that an order of spins or orbitals brings, so the crystal may be unstable against one.", "The hull is built from a list of measured and predicted phases of these elements, in the same method. Most of those were relaxed by a learned potential and then loosely by DFT, which in a few left the potential's cell as it was.", "In our tests the cohesive energies of 22 transition metals missed by 0.4 eV per atom on average, and a compound carries its elements' errors in proportion.", "The states at the Fermi level are averaged over about 0.1 eV.", "The formation energy is relative to hcp Sc (ferromagnetic in r²SCAN, unlike the real metal; the moments lower that metal by about 40 meV per Sc atom), bcc Nb and ferromagnetic bcc Fe.", "Our list of phases has no other structure of this formula, so none was compared.", "r²SCAN puts the magnetic metals Cr, Fe and Co too low in energy beside many of their compounds, so one that has been made can seem unstable, most of all where that element is among its competing phases. In our tests, the formation energies of CoSb, Co₂P, Zr₂Co, HfCo₂, FeGe, FeSi and Cr₃Si lay about 0.1 to 0.2 eV per atom above measured ones, but those of Pt's alloys with Cr or Fe (CrPt₃, FePt, FePt₃ and Fe₃Pt) lay about as far below.", "r²SCAN can give a metal moments that are too large, or that the real one lacks, and can choose the wrong order."], "caution": "Some of these results are doubtful; see the notes after them.", "structure": {"cell": {"a": 6.2}, "sites": [["Sc", "4a", 0, 0, 0], ["Nb", "4b", 0.5, 0.5, 0.5], ["Fe", "8c", 0.25, 0.25, 0.25]], "relaxed_in": "r²SCAN", "before_relaxation": {"source": "a calculated one from the Alexandria database", "space_group": "Fm-3m", "cell": {"a": 6.145}, "sites": [["Sc", "4a", 0, 0, 0], ["Nb", "4b", 0.5, 0.5, 0.5], ["Fe", "8c", 0.25, 0.25, 0.25]]}}, "values": {"formation_energy_eV_per_atom": 0.05, "energy_above_hull_meV_per_atom": 173, "cohesive_energy_eV_per_atom": 4.9, "band_gap_eV": 0.0, "states_at_fermi_level_per_eV_per_atom": 0.62, "unenhanced_sommerfeld_coefficient_mJ_per_K2_per_mol_of_atoms": 1.47, "density_g_per_cm3": 6.96, "volume_Å3_per_atom": 14.89, "magnetic_order": "antiferromagnetic", "kind_of_order_is_decided_in_this_method": true, "net_moment_μB_per_formula_unit": 0.0, "dimensions_of_bonding": 3, "is_polar": false, "nearest_neighbours_Å": {"Nb–Fe": 2.68, "Sc–Fe": 2.68}, "neighbours": {"Sc": "8 Fe at 2.68 Å and 6 Nb at 3.10 Å", "Nb": "8 Fe at 2.68 Å and 6 Sc at 3.10 Å", "Fe": "4 Sc at 2.68 Å, 4 Nb at 2.68 Å and 6 Fe at 3.10 Å"}, "lowest_mixture_of_other_formulas": [{"formula": "ScFe2", "space_group": "Fd-3m", "share_of_atoms": 0.75, "formation_energy_eV_per_atom": -0.164, "structure_is_from": "the Materials Project"}, {"formula": "Nb", "share_of_atoms": 0.25}], "energy_above_that_mixture_meV_per_atom": 173}, "notes_on_the_results": {"notes": ["The relaxed crystal is itself among the listed phases, one built by analogy.", "In its magnetic order, a distortion strains the crystal by up to 0.6%, which is averaged out in the structure that is given."]}, "run_times": {"relaxation_and_ground_state": ["The learned potential PET-OMat, first guess at the structure, which DFT may not use (4 atoms): 9 s on 4 vCPUs (AMD EPYC).", "r²SCAN single point, 17 runs: from 3 s (4 atoms, 9×9×9 k-mesh, light settings) to 42 s (8 atoms, 720 k-points, spin-polarised) on 4 vCPUs, summing to 2.9 min.", "r²SCAN relaxation, 3 runs (4 atoms): from 7 s (9×9×9 k-mesh, spin-polarised, 7 steps) to 11 s (15×15×15 k-mesh, 4 steps) on 4 vCPUs (AMD EPYC), summing to 27 s.", "r²SCAN relaxation, 2 runs (8 atoms, spin-polarised): 16 s (256 k-points, 9 steps) and 24 s (360 k-points, 7 steps) on 16 vCPUs.", "r²SCAN single point, 2 runs (4 atoms, spin-polarised, light settings): 4 s (9×9×9 k-mesh) and 6 s (864 k-points) on 4 vCPUs.", "r²SCAN single point with band energies (8 atoms, 720 k-points, bands at 186 k-points, spin-polarised): 19 s on 16 vCPUs (Intel Xeon).", "Together these used 30 vCPU-minutes."]}}